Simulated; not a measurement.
{"formula": "ZnV2O6", "space_group": "P-1", "property": "Seebeck coefficient against doping and temperature", "of": {"carriers": "holes"}, "method": {"name": "Boltzmann equation at a constant relaxation time, on HSE06's bands with spin–orbit coupling, as our own script fitted them to its levels and r²SCAN's", "program": "The DFT code and BoltzTraP2 26.3.1", "known_error": "In our only tests with gaps over 1 eV in r²SCAN, on three oxides and TiCoSb, whose gaps reach 2.2 eV, it fell short of all 14 measured coefficients, typically by a third. Our checks add no k-points between the lines that a note describes, so a value can occasionally be off by several times what they show, above all where many bands cross near an edge, as in a supercell."}, "notes": ["Each mass is that of one parabolic band with as many holes and the same conductivity or Seebeck coefficient.", "The values without an axis are for grains of all orientations side by side. In so low a symmetry the axes are the conductivity's principal ones, which are found anew at each doping and temperature.", "While one sign of carrier conducts, the coefficient depends on how the relaxation time changes with energy, and not on its length. The second set of values has scattering in proportion to the density of states, which in doped crystals missed measurements by more, nearly always falling short, and sometimes had the wrong sign.", "Doping only moves the Fermi level in the static crystal's bands, which is crude at 10²¹ per cm³. Phonon drag and polarons are left out, and whether the crystal can be so doped or so heated isn't calculated.", "The remaining notes are on the crystal's structure and ground state.", "In our tests on thirteen oxides of pentavalent V, the gap in r²SCAN was from 13% narrower than the measured one to 30% wider, and more often wider."], "caution": "Some of these results are doubtful; see the notes after them.", "structure": {"cell": {"a": 4.829, "b": 7.187, "c": 8.883, "alpha": 102.28, "beta": 90.15, "gamma": 93.1}, "sites": [["Zn", "1a", 0, 0, 0], ["Zn", "2i", 0.0208, 0.023, 0.6688], ["V", "2i", 0.1233, 0.5836, 0.7632], ["V", "2i", 0.4552, 0.7126, 0.1064], ["V", "2i", 0.4575, 0.7132, 0.471], ["O", "2i", 0.1074, 0.8222, 0.8003], ["O", "2i", 0.1687, 0.8431, 0.1407], ["O", "2i", 0.1714, 0.8452, 0.4821], ["O", "2i", 0.1936, 0.521, 0.2534], ["O", "2i", 0.3018, 0.5286, 0.9228], ["O", "2i", 0.301, 0.5264, 0.5856], ["O", "2i", 0.3459, 0.1666, 0.3936], ["O", "2i", 0.3493, 0.1651, 0.9878], ["O", "2i", 0.3722, 0.2205, 0.7013]], "relaxed_in": "r²SCAN", "starting_structure": "a calculated one from the Open Quantum Materials Database"}, "values": {"net_doping_per_cm3": [1e+18, 1e+19, 1e+20, 1e+21], "seebeck_coefficient_microvolt_per_K": {"300 K": [660, 462, 271, 118], "600 K": [760, 562, 365, 177], "900 K": [802, 604, 406, 211]}, "seebeck_coefficient_with_scattering_by_density_of_states_microvolt_per_K": {"300 K": [581, 383, 191, 53], "600 K": [688, 490, 294, 118], "900 K": [747, 548, 351, 162]}, "seebeck_coefficient_by_axis_microvolt_per_K": {"best conducting": {"300 K": [648, 450, 259, 110], "600 K": [748, 550, 353, 166], "900 K": [790, 592, 394, 199]}, "second": {"300 K": [679, 481, 291, 130], "600 K": [774, 575, 378, 186], "900 K": [809, 610, 412, 214]}, "third": {"300 K": [666, 468, 273, 112], "600 K": [764, 566, 369, 187], "900 K": [817, 619, 421, 229]}}, "conductivity_over_relaxation_time_1e18_per_ohm_m_s": {"300 K": [0.0088, 0.088, 0.85, 6.9], "600 K": [0.0063, 0.062, 0.62, 5.5], "900 K": [0.0047, 0.047, 0.47, 4.3]}, "conductivity_over_relaxation_time_by_axis_1e18_per_ohm_m_s": {"best conducting": {"300 K": [0.014, 0.14, 1.3, 9.7], "600 K": [0.0088, 0.088, 0.86, 7.4], "900 K": [0.0063, 0.063, 0.62, 5.5]}, "second": {"300 K": [0.0076, 0.076, 0.75, 7.1], "600 K": [0.0063, 0.063, 0.62, 5.8], "900 K": [0.005, 0.05, 0.49, 4.6]}, "third": {"300 K": [0.0052, 0.052, 0.5, 3.8], "600 K": [0.0037, 0.037, 0.36, 3.2], "900 K": [0.0029, 0.029, 0.29, 2.7]}}, "fermi_level_below_the_valence_band_top_eV": {"300 K": [-0.13, -0.07, -0.01, 0.08], "600 K": [-0.34, -0.22, -0.1, 0.04], "900 K": [-0.56, -0.38, -0.2, -0.01]}, "conductivity_mass_in_electron_masses": {"300 K": [3.2, 3.2, 3.3, 4.1], "600 K": [4.5, 4.5, 4.6, 5.2], "900 K": [6.0, 6.0, 6.0, 6.6]}, "seebeck_mass_in_electron_masses": {"300 K": [3.6, 3.6, 3.8, 4.4], "600 K": [3.9, 3.9, 3.9, 3.9], "900 K": [3.6, 3.6, 3.6, 3.5]}, "highest_power_factor_over_relaxation_time_1e10_W_per_m_K2_s": {"300 K": 9.7, "600 K": 17, "900 K": 19}, "doping_at_that_power_factor_per_cm3": {"300 K": 8e+20, "600 K": 1e+21, "900 K": 1e+21}, "seebeck_coefficient_at_that_power_factor_microvolt_per_K": {"300 K": 133, "600 K": 177, "900 K": 211}, "gap_of_these_bands_eV": 3.66}, "ground_state": {"method": "r²SCAN", "program": "dft", "energy_above_hull_meV_per_atom": 10, "magnetic_order": "none"}, "notes_on_the_results": {"notes": ["The bands are r²SCAN's, corrected by a fit to HSE06's own levels at 50 k-points. Near the edges the fit misses a point that is left out of it by about 8 meV, on average.", "The bands have a gap of 3.66 eV, against a gap of 2.46 eV in r²SCAN with spin–orbit coupling.", "Within 0.3 eV of their top, the valence bands have maxima at the zone-boundary point k = (0, 0.5, 0) (one valley), at the zone-boundary point k = (0, 0.5, 0) (one valley, 0.07 eV lower) and at the zone-boundary point k = (0, 0.5, 0) (one valley, 0.30 eV lower). Here k is in the reciprocal axes of the conventional cell. Valleys with a barrier of under 15 meV between them count as one. Where two bands cross, the interpolation can make the crossing look like a valley.", "The sums count the calculated bands' states within 1.2 eV of the band edges, with BoltzTraP2's limit on the Fermi function's argument (fd._FD_XMAX) set to 60. For the second set, our script finds the mean squared velocity at each energy in bins of 0.005 meV, on up to eight randomly shifted k-meshes.", "BoltzTraP2 interpolated the bands from 1,012 k-points that symmetry leaves distinct, and misses further points near the edges by about 1 meV. The crystal's lattice planes lie up to 8.7 Å apart, so each k-point near a band edge was put on a line of 16 across the zone, at right angles to those planes. As a check, the sums were repeated with lines of half as many, and with a Fourier series that is smoother from one line to the next, each time with other random shifts. That changes the given tables of Seebeck coefficients and conductivities by 3% or less, with a coefficient's size taken as at least 86 μV/K and at most 500.", "The highest power factor is sought among the dopings of 10¹⁷ to 10²¹ per cm³ that give the coefficient the carriers' own sign, and leave the Fermi level within 0.5 eV of the gap. At 600 and 900 K it is still rising at one of those limits."]}, "run_times": {"this_property": ["r²SCAN+SOC single point with band energies, 8 runs (27 atoms, 36 k-points): from 32 s (bands at 8 k-points) to 1.7 min (bands at 55 k-points) on 16 vCPUs, summing to 7.0 min.", "Gaussian-process model of a hybrid's correction to the bands, 4 runs: 2 to 4 s each on 4 vCPUs (AMD EPYC), summing to 12 s.", "HSE06+SOC single point with band energies, 6 runs (27 atoms, 12 k-points, light settings): from 77 s to 2.6 min (both of those: bands at 6 k-points) on 32 vCPUs (Intel Xeon), summing to 12 min.", "r²SCAN+SOC single point with band energies, 11 runs (27 atoms, 36 k-points): from 72 s (bands at 65 k-points) to 7.8 min (bands at 66 k-points) on 16 vCPUs (Intel Xeon), summing to 38 min.", "BoltzTraP2, band interpolation and Boltzmann transport, 3 runs (27 atoms, 26 bands): from 28 s (508 irreducible k-points) to 47 s (1,012 irreducible k-points) on 4 vCPUs (Intel Xeon), summing to 1.9 min.", "BoltzTraP2, band interpolation and search for valleys (27 atoms, 26 bands, 295 irreducible k-points): 4 s on 4 vCPUs (Intel Xeon).", "Together these used 18 vCPU-hours."]}}